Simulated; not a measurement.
{"formula": "Sc5Co2Te", "space_group": "I4/mcm", "property": "orbital make-up of the electronic states", "method": {"name": "r²SCAN, with Löwdin's projections of the states", "program": "our DFT code", "known_error": "In our tests on 61 crystals, our DFT code and VASP agreed within 0.05 eV on a centre and 1 point on a share nine times in ten, but another choice of orbitals often changes a share by 10 to 60% of itself, and typically moves a centre by 0.1 eV, or by 0.3 for an early metal's d and 0.7 for a metal's p."}, "notes": ["Our DFT code projects the states on free atoms' orbitals, made orthogonal by Löwdin's method, and our own script averages over energy, so counts and shares are approximate.", "A shell's centre is the mean energy of the middle 80% of its filled states, over all its element's atoms, and its marks are the means around their 10% and 90% points. Its count includes its share of the bonds, so a formally empty shell has one too.", "Energies are from the Fermi level, and states are counted down to −12 eV, or −17 for Sc 3d, Te 5s and Te 5p. A shell may have gaps between its marks, so its centre is a mean and needn't be a level. Weight in a distant band can pull a mark far out, and the centre too.", "Densities of states are of both spins, and are converged to about 5%, except beside narrow peaks and in dips. Those at the Fermi level are averaged over about 0.1 eV, so beside a steep edge they take in its tail.", "The rest of the states lies in shells that aren't named, such as most elements' outer s, or in no orbital, as between the atoms. Most metals' empty p shells aren't projected on, so their neighbours' counts and shares take in part of that weight.", "The d shell of Sc is wide enough to take in part of the neighbours' states, so its weight in the filled states and at the Fermi level can be too high.", "These states are calculated without spin–orbit coupling, which would split Te 5p.", "The remaining notes are on the crystal's structure and ground state.", "r²SCAN can give a metal moments that are too large, or that the real one lacks, and can choose the wrong order."], "caution": "The crystal's structure or ground state is in some doubt; see the notes after the results.", "values": {"filled_shells": {"Sc 3d": {"electrons_per_atom": 1.9, "centre_eV": -1.58, "lower_mark_eV": -4.0, "upper_mark_eV": -0.3}, "Co 3d": {"electrons_per_atom": 7.9, "centre_eV": -1.77, "lower_mark_eV": -2.5, "upper_mark_eV": -0.8}, "Te 5s": {"electrons_per_atom": 1.7, "centre_eV": -12.75, "lower_mark_eV": -12.9, "upper_mark_eV": -10.7}, "Te 5p": {"electrons_per_atom": 4.6, "centre_eV": -4.62, "lower_mark_eV": -5.5, "upper_mark_eV": -2.6}}, "states_at_the_fermi_level_per_eV_per_atom": 0.67, "mean_states_per_eV_per_atom_in_ranges_from_the_fermi_level": {"−1.5 to 0 eV": 1.0, "−0.3 to 0 eV": 0.76, "0 to 0.3 eV": 0.72, "0 to 1.5 eV": 1.06}, "shares_at_the_fermi_level_percent": {"Sc 3d": 58, "Co 3d": 22, "Te 5p": 1, "the rest": 19}, "states_at_the_fermi_level_per_eV_per_atom_of_its_element": {"Sc 3d": 0.62, "Co 3d": 0.59, "Te 5s": 0.005, "Te 5p": 0.057}}, "structure": {"cell": {"a": 6.878, "c": 13.478}, "sites": [["Sc", "4c", 0, 0, 0], ["Sc", "16l", 0.157, 0.657, 0.1318], ["Co", "8h", 0.3614, 0.8614, 0], ["Te", "4a", 0, 0, 0.25]], "relaxed_in": "r²SCAN", "starting_structure": "a calculated one from the Alexandria database"}, "ground_state": {"method": "r²SCAN", "program": "our DFT code", "energy_above_hull_meV_per_atom": 52, "magnetic_order": "ferromagnetic", "kind_of_order_is_decided_in_this_method": false}, "notes_on_the_results": {"notes": ["Within 1.5 eV of the Fermi level the density of states, per eV and atom and averaged over about 0.1 eV, is highest (1.53) at the lower end of that range. Within 1.5 eV of the Fermi level it is lowest (0.67) at +0.05 eV.", "The remaining notes are on the crystal's structure and ground state.", "The magnetic order is undecided, since the lowest states are too close to rank with confidence."]}, "run_times": {"this_property": ["Our DFT code, r²SCAN single point with density of states (16 atoms, 6×6×6 k-mesh, 11×11×11 k-mesh for the density of states, spin-polarised): 60 s on 16 vCPUs (AMD EPYC)."]}}